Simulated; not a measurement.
{"fragment": "PF3", "formula": "PF3", "covered_by": "Si*, 14 in the cell, or 14.4 a nm²", "face": "CsCl-type RuSi(110)", "about": "Part of a network of reactions for the thermal atomic layer deposition of RuSi on itself. The slab was cut from the crystal at rev-vdW-DF2's lattice (a = 2.931 Å), and is 6.3 Å thick, with its lowest 50% of atoms held and Ru and Si outermost. In rev-vdW-DF2 it had the lowest surface energy of 8 endings of 5 low-index faces that aren't polar, each in its smallest cell, at chemical potentials midway between those of the film's equilibria with its two neighbouring solids. In rev-vdW-DF2's tests of this slab with Cl, CO and an adatom, a finer k-mesh than the energies' moved an energy of adsorption by up to 0.03 eV (1.5%), a wider cell (where the site was the same) by 0.02 eV (1.1%), and more held layers by 0.04 eV (2.2%), where the percentages are of those energies' mean size. The film is taken to be this form of the crystal, though it may grow in another, or be amorphous.", "method": "Plane-wave PAW DFT in our DFT code. rev-vdW-DF2 made the structures and vibrations, from starts that learned potentials proposed, and r²SCAN+rVV10, optB88-vdW and RPBE are single points on those structures. optB88-vdW is close kin to rev-vdW-DF2, so their agreement shows little. RPBE has no dispersion, so it binds large fragments too weakly, to the slab and to each other. A star marks what is adsorbed. Energies are electronic, with no zero-point energy unless they say so. PET-MAD ran with D3 dispersion. The slab is Ru32Si32, with its lowest 32 atoms held, in a cell of 0.97 nm² by 27.5 Å, with a dipole correction. Its k-mesh is 2×2 shifted for structures and 3×3 for energies, which are extrapolated from a Gaussian smearing of 0.2 eV. Each energy had a search for lower electronic states. rev-vdW-DF2's also tested for a magnet, and the other methods have spin only where it found one. In a bond or a structure the slab's atoms are marked (s) and the layer's (l), and z is from the slab's highest atom under the layer alone. Atoms count as bonded within 1.22 times the sum of their covalent radii plus 0.1 Å, and hollows of different stacking aren't told apart. Wavenumbers are with the slab held still, so by the reduced mass the stretch of a bond to one of its atoms is too low, by up to about half where that atom is much the lighter. The layer is held still too, so the stretch of a heavy atom's bond to one of its light atoms can be several times too low. The layer serves as the surface. Its atoms stay near their places in the lowest arrangement found in which all touch the slab, and none of the slab's moves by over about 1.8 Å. Each energy is taken against that layer alone. Whatever the equation names is added to the whole layer. Whether such a layer would form, or last at a process's temperature, isn't tested here.", "the_layer_alone_in_rev-vdW-DF2": {"copies_by_their_bonds": {"Si to 1 Ru and 1 Si": 10, "Si to 2 Ru and 1 Si": 4}, "contacts_of_bonding_length_between_copies": {"Si–Si": 22}}, "known_errors": ["Against 9 binding energies of H, O and small molecules on Ru, Rh and Ir, derived from measurements, the mean absolute error was 0.33 eV (29% of the mean size) in rev-vdW-DF2, 0.49 (43%) in r²SCAN+rVV10, 0.33 (29%) in optB88-vdW and 0.29 (25%) in RPBE. In rev-vdW-DF2, all of them were too strong. RPBE's error is mostly that of NH₃ and two alkanes, which it binds too weakly or not at all. In rev-vdW-DF2, 7 differences between them of over 0.2 eV (0.61 on average) were 25% off, and 100% had the right sign. So rev-vdW-DF2 missed our pass mark (0.2 eV and 25%, with differences under 50% off and 85% right in sign). Trends between faces are barely tested. No measured case had a halogen, a precursor or a large ligand, or was on Mo or a compound.", "That check is of clean faces. Among spectators only two values were checked, water's binding among O on Ru and CO's barrier to burning among O on Rh (with 0.44 of a layer, against the measured 0.5), and the mean absolute error was 0.18 eV (20% of the mean size) in rev-vdW-DF2, 0.33 (37%) in r²SCAN+rVV10, 0.18 (21%) in optB88-vdW and 0.27 (30%) in RPBE. These are too few for a pass.", "A lower arrangement may exist. A fragment that is no step's reactant has seldom had such a start.", "Of 161 random states and tops on covered faces, a search twice as long from another seed found one lower by over 0.1 eV for 29 (18%), by 1.12 eV at most, and only a higher one for 25. It found one for 1 of the 2 that had none.", "In 14 random cases with no spin in the narrower cells, VASP's r²SCAN+rVV10 gave the saddles' heights over their two ends within 0.008 eV of this program's on average (1.0% of their mean size), and 0.04 eV at worst."], "search": "The learned potential PET-MAD relaxed 112 starts, and then 64 changes to the lowest. Another learned potential relaxed the lowest again, with more starts. DFT relaxed 5 of the proposed structures.", "reaction": "PF3(g) → PF3*", "its_energy_eV": {"covered": {"rev-vdW-DF2": -0.24, "r²SCAN+rVV10": -0.27, "optB88-vdW": -0.3, "RPBE": 0.1, "range": "0.40 eV, 176% of their mean size (0.06 eV without RPBE)", "signs": "differ, but only by RPBE's"}, "clean": {"rev-vdW-DF2": -1.55, "r²SCAN+rVV10": -1.89, "optB88-vdW": -1.53, "RPBE": -0.98}}, "rise_from_the_clean_face_eV": {"rev-vdW-DF2": 1.32, "r²SCAN+rVV10": 1.62, "optB88-vdW": 1.23, "RPBE": 1.07, "range": "0.55 eV, 42% of their mean size (0.39 eV without RPBE)", "signs": "agree"}, "in_rev-vdW-DF2": {"bonded": "no bond to the slab", "bonded_on_the_clean_face": "P to 1 Ru", "bonds_to_the_slab_Å": "none, and the nearest contact is 3.57 Å", "own_bonds_Å": {"F1–P2": 1.6, "P2–F3": 1.59, "P2–F4": 1.6}, "bader_charge_e": -0.06, "bader_charges_e": {"F1": -0.8, "P2": 2.33, "F3": -0.79, "F4": -0.8}, "work_function_eV": {"the_layer_alone": 4.31, "with_it": 4.7}, "wavenumbers_cm-1": "12 14 16 36 46 57 318 321 446 779 785 811", "structure_Å": "F1 0.00 0.00 5.55; P2 -1.06 1.18 5.41; F3 -1.64 1.11 6.90; F4 -0.06 2.40 5.65"}, "notes": ["PF3* is bound differently on the clean face (P to 1 Ru), so the two faces' values are of unlike states."], "doubts": ["Some of these results are doubtful; see the notes after them."], "notes_on_the_results": {"doubts": ["In rev-vdW-DF2 1 of 5 starts of PF3* didn't stay as they were. The lowest of those moved an atom of the surface by 1.8 Å, 0.40 eV above the given state."]}, "run_times": ["a search for a fragment's layers with the learned potential PET-MAD (84 atoms): 1,604 s on 16 vCPUs (AMD EPYC).", "anneals by molecular dynamics, and relaxations with a learned potential, and not DFT (78 atoms): 102 s on one shared H100.", "relaxations with a learned potential, and not DFT, 2 runs (78 to 82 atoms): 2 to 26 s each on one shared H100.", "rev-vdW-DF2 relaxation of a slab in our DFT code, 9 runs (78 to 82 atoms): 53 to 374 s each on 16 vCPUs (AMD EPYC, Intel Xeon).", "rev-vdW-DF2 single point on a slab in our DFT code, with a search for lower electronic states, 4 runs (78 to 82 atoms): 35 to 256 s each on 16 vCPUs (AMD EPYC, Intel Xeon).", "a search for a fragment's poses with the learned potential PET-MAD (82 atoms): 506 s on 16 vCPUs (Intel Xeon).", "r²SCAN+rVV10 single point on a slab in our DFT code, with a search for lower electronic states, 2 runs (78 to 82 atoms): 134 to 255 s each on 16 vCPUs (Intel Xeon).", "optB88-vdW single point on a slab in our DFT code, with a search for lower electronic states, 2 runs (78 to 82 atoms): 30 to 42 s each on 16 vCPUs (AMD EPYC).", "RPBE single point on a slab in our DFT code, with a search for lower electronic states, 2 runs (78 to 82 atoms): 29 to 46 s each on 16 vCPUs (AMD EPYC, Intel Xeon).", "rev-vdW-DF2 force constants of an adsorbate by finite differences in our DFT code (82 atoms): 472 s on 16 vCPUs (Intel Xeon)."]}